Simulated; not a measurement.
{"formula": "CaPtAg", "space_group": "Imma", "property": "optical response and colour of a metal", "method": {"name": "r²SCAN", "program": "dft", "known_error": "In our tests on 21 metals, its reflectance near 633 nm missed the measured one by 4 percentage points in the median, but by 19 to 28 in copper, TiN and AuAl₂, and in an earlier test by 38 in VN."}, "notes": ["The spectrum is that of independent particles, without local fields or spin–orbit coupling. The free electrons' damping isn't calculated, but taken as 0.1 eV. The transitions between bands are smeared by 0.1 eV, and their lifetimes, which would smooth peaks and dips, are left out.", "A reflectance is a flat surface's at normal incidence, and the colour is that of its mirror reflection in daylight. They and ε are means over polarisations. The film is free-standing and has that mean ε, and the sunlight is AM1.5G. The sphere is far smaller than the wavelength, and a value for a range is a mean over photon energy. The dip is the lowest clear local minimum from 390 to 750 nm, and its place is only rough.", "r²SCAN puts the filled d bands of Ag too high, so any transitions from them begin too low, in a true metal by some tenths of an eV.", "The lowest plasmon is taken as the first energy at which ε₁ rises through zero with an ε₂ under 2, or under 5 if that zero is sharp. The strongest peak of energy loss can lie far higher. Over 8 eV ε₁ often grazes zero, so the plasmon can be many eV wide, and another zero could have counted. Its energy hasn't been tested against measurement."], "values": {"unscreened_plasma_energy_of_free_electrons_eV": 4.35, "least_unscreened_plasma_energy_over_polarisations_eV": 4.24, "polarisation_of_plasmon_and_onset": "none, as they are those of the mean ε", "lowest_plasmon_eV": 9.04, "interband_onset_eV": null, "reflectance_percent": {"450 nm": 55, "550 nm": 48, "633 nm": 58, "650 nm": 60}, "permittivity_at_633_nm": {"ε1": -6.7, "ε2": 13}, "dip_in_reflectance": {"wavelength_nm": 530, "reflectance_percent": 47}, "interband_ε2": {"0.5 eV": 24, "0.75 eV": 48, "1 eV": 53, "1.25 eV": 26, "1.5 eV": 21, "2 eV": 12, "3 eV": 9.9, "5 eV": 4.7}, "plasmonic_quality_−ε1/ε2_at_633_nm": 0.52, "colour_CIELAB": {"L*": 76, "a*": 7, "b*": -4, "C*": 8}, "sunlight_absorbed_by_an_opaque_piece_percent": 39, "daylight_through_a_10_nm_film_percent": 35, "width_of_hyperbolic_range_eV": 0.0, "absorption_of_a_small_sphere_in_water_um2_per_um3": {"400 to 700 nm": 21, "700 to 1350 nm": 5.4}, "mean_interband_ε2_from_800_to_2500_nm": 37}, "structure": {"cell": {"a": 5.407, "b": 5.637, "c": 7.82}, "sites": [["Ca", "4e", 0, 0.25, 0.6296], ["Pt", "4a", 0, 0, 0], ["Ag", "4c", 0.25, 0.25, 0.25]], "relaxed_in": "r²SCAN", "starting_structure": "a guess, made by putting other elements into a known structure and scaling its cell"}, "ground_state": {"method": "r²SCAN", "program": "dft", "energy_above_hull_meV_per_atom": 40, "magnetic_order": "none"}, "notes_on_the_results": {"notes": ["The free electrons' plasma energy is 4.35 eV (4.4 along a, 4.2 along b and 4.5 along c). The mean ε₁ first rises through zero at 0.61 eV, but with an ε₂ of 41 that is too damped to count as a plasmon. The lowest zero that is sharp, or has little loss, is the plasmon at 9.04 eV.", "Up to 8 eV, the mean ε₂ of the transitions between bands has a local peak of 59 at 0.9 eV. It is already over 1 at 0.3 eV, the lowest energy that is looked at, so no onset is given. A clear window, in which it stays under 1 just above the plasmon, is looked for only where the plasmon lies under 5 eV.", "At 633 nm, by axis, ε is −3.0 + 8.7i along a, −8.7 + 16i along b and −8.5 + 14i along c. Depending on the polarisation, it reflects 49% along a, 63% along b and 63% along c, a contrast of 14 points.", "The absorption of a small sphere of it in water has no strong, clear peak between 0.5 and 5 eV, but rises to 93 μm² per μm³ by 5 eV. The sphere's plasmon needs ε₁ near −3.5 and a small ε₂.", "From 5.46 eV to 6.54 eV, ε₁ is negative for one polarisation and positive for another, and that is the widest of several such stretches. But to count as hyperbolic it has to be larger in size than ε₂ in both, and no such range is 0.05 eV wide. Within that stretch it comes nearest at 6.12 eV, where ε is −0.80 + 3.1i along a, 1.1 + 3.1i along b and −1.4 + 3.2i along c."]}, "run_times": {"this_property": ["r²SCAN single point with independent-particle optics (6 atoms, 8×8×8 k-mesh, 103 bands, k·p interpolation between the k-points): 60 s on 4 vCPUs (AMD EPYC)."]}}